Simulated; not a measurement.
{"formula": "CuAu3", "space_group": "Pm-3m", "property": "surface energy and work function", "of": {"face": "(1 1 0)", "termination": "half a plane of Au, with CuAu at 1.42 Å beneath it as cut"}, "method": {"name": "r²SCAN on a slab", "program": "dft", "known_error": "In our r²SCAN tests, work functions were 0.2 eV too low on average and up to 0.7 (37 faces of 16 crystals), and five elements' mean surface energies within 21% of measurement; compounds' are untested."}, "notes": ["The surface stress is rough: in our test on one face of a metal, it went from 0.8 to 1.9 N/m with the mesh and the thickness.", "The cut leaves half of one plane on each side, and a face that ends in a whole plane can have very different values.", "The cut breaks 26.4 Au–Au (2.84 Å) and 26.4 Cu–Au (2.84 Å) bonds per nm², for the two new faces together.", "The slab is bare and stoichiometric. A learned potential (PET-OMat) chose its cut and starting positions, from which r²SCAN relaxed it. A reconstruction may have been missed, and no other thickness was tried.", "The values leave out spin–orbit coupling.", "The remaining notes are on the crystal's structure and ground state.", "A real form can lie above another if it is made at high pressure or temperature. DFT can also misrank two forms, as r²SCAN puts rutile above anatase, and hcp Co above bcc."], "caution": "The crystal's structure or ground state is in some doubt; see the notes after the results.", "structure": {"cell": {"a": 4.01}, "sites": [["Cu", "1a", 0, 0, 0], ["Au", "3c", 0, 0.5, 0.5]], "relaxed_in": "r²SCAN", "starting_structure": "a measured one from the Crystallography Open Database", "slab": {"atoms": 48, "thickness_A": 17.0, "surface_cell": {"a": 5.67, "b": 8.02, "gamma": 90.0}}}, "values": {"surface_energy_J_per_m2": 1.15, "work_function_eV": 4.93, "tensile_surface_stress_averaged_over_directions_N_per_m": 1.7, "outer_atoms_move_out_from_slab_middle_A": {"Au": -0.15}}, "ground_state": {"method": "r²SCAN", "program": "dft", "energy_above_hull_meV_per_atom": 13, "magnetic_order": "none"}, "notes_on_the_results": {"notes": ["Another cut of this face gives 1.19 J/m², as the mean of its two sides.", "Another cut of this face gives 1.11 J/m².", "The remaining notes are on the crystal's structure and ground state.", "Another structure of this formula, one from Alexandria in space group P4/mmm, lies 10 meV per atom below the crystal."]}, "run_times": {"this_property": ["The learned potential PET-OMat, screening and relaxations of candidate slabs, 3 runs (at most 112 atoms): from 23 s (1 face) to 93 s (8 faces) on 16 vCPUs, summing to 2.6 min.", "r²SCAN relaxation in a fixed cell, 6 runs (cell with vacuum): from 46 s (28 atoms, 49 k-points, 4 steps) to 12 min (48 atoms, 35 k-points, 4 steps) on 16 vCPUs, summing to 25 min.", "r²SCAN single point, 5 runs (cell with vacuum): from 30 s (28 atoms, 100 k-points) to 4.7 min (48 atoms, 70 k-points) on 16 vCPUs, summing to 12 min.", "r²SCAN single point, 6 runs: from 11 s (4 atoms, 3,332 k-points) to 86 s (4 atoms, 3,220 k-points) on 4 vCPUs, summing to 4.5 min.", "Together these used 11 vCPU-hours.", "These runs were for 6 cuts of its faces together."]}}